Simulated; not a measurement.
{"step": "C2H2* → CHC* + H*", "covered_by": "Si*, 14 in the cell, or 14.4 a nm²", "face": "CsCl-type RuSi(110)", "about": "Part of a network of reactions for the thermal atomic layer deposition of RuSi on itself. The slab was cut from the crystal at rev-vdW-DF2's lattice (a = 2.931 Å), and is 6.3 Å thick, with its lowest 50% of atoms held and Ru and Si outermost. In rev-vdW-DF2 it had the lowest surface energy of 8 endings of 5 low-index faces that aren't polar, each in its smallest cell, at chemical potentials midway between those of the film's equilibria with its two neighbouring solids. In rev-vdW-DF2's tests of this slab with Cl, CO and an adatom, a finer k-mesh than the energies' moved an energy of adsorption by up to 0.03 eV (1.5%), a wider cell (where the site was the same) by 0.02 eV (1.1%), and more held layers by 0.04 eV (2.2%), where the percentages are of those energies' mean size. The film is taken to be this form of the crystal, though it may grow in another, or be amorphous.", "method": "Plane-wave PAW DFT in our DFT code. rev-vdW-DF2 made the structures and vibrations, from starts that learned potentials proposed, and r²SCAN+rVV10, optB88-vdW and RPBE are single points on those structures. optB88-vdW is close kin to rev-vdW-DF2, so their agreement shows little. RPBE has no dispersion, so it binds large fragments too weakly, to the slab and to each other. A star marks what is adsorbed. Energies are electronic, with no zero-point energy unless they say so. PET-MAD ran with D3 dispersion. The slab is Ru32Si32, with its lowest 32 atoms held, in a cell of 0.97 nm² by 22.5 Å, with a dipole correction. Its k-mesh is 2×2 shifted for structures and 3×3 for energies, which are extrapolated from a Gaussian smearing of 0.2 eV. Each energy had a search for lower electronic states. rev-vdW-DF2's also tested for a magnet, and the other methods have spin only where it found one. In a bond or a structure the slab's atoms are marked (s) and the layer's (l), and z is from the slab's highest atom under the layer alone. Atoms count as bonded within 1.22 times the sum of their covalent radii plus 0.1 Å, and hollows of different stacking aren't told apart. Wavenumbers are with the slab held still, so by the reduced mass the stretch of a bond to one of its atoms is too low, by up to about half where that atom is much the lighter. The layer is held still too, so the stretch of a heavy atom's bond to one of its light atoms can be several times too low. The layer serves as the surface. Its atoms stay near their places in the lowest arrangement found in which all touch the slab, and none of the slab's moves by over about 1.8 Å. Each energy is taken against that layer alone. Whatever the equation names is added to the whole layer. Whether such a layer would form, or last at a process's temperature, isn't tested here. Each reactant and product is at its lowest found, in a cell of its own with the whole layer.", "the_layer_alone_in_rev-vdW-DF2": {"copies_by_their_bonds": {"Si to 1 Ru and 1 Si": 10, "Si to 2 Ru and 1 Si": 4}, "contacts_of_bonding_length_between_copies": {"Si–Si": 22}}, "search": "The learned potential PET-MAD began 18 scans and 40 guesses with the bonds half made, and refined the lowest. DFT tried 2 of its lowest paths, and a lower one may exist. Moves between sites are taken to be faster than the step.", "known_errors": ["Against 15 barriers of small molecules on Ru, Rh, Ir and NiAl, derived from measurements (three are those of functionals that match molecular beams, one of them RPBE), the mean absolute error was 0.41 eV (46% of the mean size) in rev-vdW-DF2, 0.50 (55%) in r²SCAN+rVV10, 0.35 (39%) in optB88-vdW and 0.16 (18%) in RPBE. On average rev-vdW-DF2 put the 7 from the gas 0.56 eV (77%) too low, the 5 splittings on the surface 0.29 eV (31%) too low and the 3 recombinations 0.28 eV (22%) too high. In rev-vdW-DF2, 29 differences between them of over 0.2 eV (0.87 on average) were 58% off, and 86% had the right sign. So rev-vdW-DF2 missed our pass mark (0.2 eV and 25%, with differences under 50% off and 85% right in sign). RPBE met it. Trends between faces are barely tested. No measured case had a halogen, a precursor or a large ligand, or was on Mo or a silicide.", "That check is of clean faces. Among spectators only two values were checked, water's binding among O on Ru and CO's barrier to burning among O on Rh (with 0.44 of a layer, against the measured 0.5), and the mean absolute error was 0.18 eV (20% of the mean size) in rev-vdW-DF2, 0.33 (37%) in r²SCAN+rVV10, 0.18 (21%) in optB88-vdW and 0.27 (30%) in RPBE. These are too few for a pass.", "A lower arrangement may exist. A fragment that is no step's reactant has seldom had such a start.", "Of 161 random states and tops on covered faces, a search twice as long from another seed found one lower by over 0.1 eV for 29 (18%), by 1.12 eV at most, and only a higher one for 25. It found one for 1 of the 2 that had none.", "In 14 random cases with no spin in the narrower cells, VASP's r²SCAN+rVV10 gave the saddles' heights over their two ends within 0.008 eV of this program's on average (1.0% of their mean size), and 0.04 eV at worst."], "outcome": "The top is a saddle that was converged on DFT's forces, with a negative curvature along its mode. DFT relaxations from its two sides gave the structures before and after it. Those could stop at 0.05 eV/Å, so either may be a shelf and no true minimum.", "top_above_the_reactants_eV": {"covered": {"rev-vdW-DF2": 1.84, "r²SCAN+rVV10": 1.96, "optB88-vdW": 2.01, "RPBE": 1.92, "range": "0.17 eV, 9% of their mean size (0.17 eV without RPBE)"}, "clean": {"rev-vdW-DF2": 1.18, "r²SCAN+rVV10": 1.31, "optB88-vdW": 1.28, "RPBE": 1.27}}, "top_above_the_free_molecule_eV": {"covered": {"rev-vdW-DF2": -0.6, "r²SCAN+rVV10": -0.67, "optB88-vdW": -0.46, "RPBE": 0.23, "range": "0.90 eV, 184% of their mean size (0.21 eV without RPBE)", "signs": "differ, but only by RPBE's"}, "clean": {"rev-vdW-DF2": -0.68, "r²SCAN+rVV10": -0.78, "optB88-vdW": -0.5, "RPBE": 0.16}}, "top_above_the_products_eV": {"covered": {"rev-vdW-DF2": 1.08, "r²SCAN+rVV10": 1.11, "optB88-vdW": 1.29, "RPBE": 1.09, "range": "0.21 eV, 18% of their mean size (0.21 eV without RPBE)"}, "clean": {"rev-vdW-DF2": 0.8, "r²SCAN+rVV10": 0.88, "optB88-vdW": 0.82, "RPBE": 0.81}}, "reaction_energy_eV": {"covered": {"rev-vdW-DF2": 0.76, "r²SCAN+rVV10": 0.85, "optB88-vdW": 0.72, "RPBE": 0.83, "range": "0.13 eV, 16% of their mean size (0.13 eV without RPBE)", "signs": "agree"}, "clean": {"rev-vdW-DF2": 0.38, "r²SCAN+rVV10": 0.42, "optB88-vdW": 0.45, "RPBE": 0.46}}, "rise_of_the_top_from_the_clean_face_eV": {"rev-vdW-DF2": 0.09, "r²SCAN+rVV10": 0.1, "optB88-vdW": 0.03, "RPBE": 0.07, "range": "0.07 eV, of values near zero (0.07 eV without RPBE)", "signs": "too near zero to tell"}, "rates": {"about": "By transition-state theory, at kT/h over the highest in free energy of the top and the two sides, with no tunnelling, diffusion or count of equivalent paths. Where two fragments meet, a constant is per site, and is to be multiplied by both coverages. The adsorbate's atoms vibrate harmonically on a rigid slab, with imaginary modes and those under 50 cm⁻¹ raised to that, which understates the entropy of what is loosely bound. They leave out the layer's own vibrations and the entropy of its arrangements.", "°C": [200, 300, 400], "forward": {"rev-vdW-DF2_zero_point_change_to_the_top_eV": -0.16, "rev-vdW-DF2_prefactor_over_the_top_at_300_°C_per_s": "1.1e+13", "log10_rate_constant_per_s": {"rev-vdW-DF2": [-4.9, -1.7, 0.5], "r²SCAN+rVV10": [-6.1, -2.7, -0.3], "optB88-vdW": [-6.7, -3.2, -0.7], "RPBE": [-5.7, -2.4, 0.0], "range": [1.8, 1.5, 1.2], "range_without_RPBE": [1.8, 1.5, 1.2]}}, "backward": {"rev-vdW-DF2_zero_point_change_to_the_top_eV": -0.08, "rev-vdW-DF2_prefactor_over_the_top_at_300_°C_per_s": "9.1e+12", "log10_rate_constant_per_s": {"rev-vdW-DF2": [2.2, 4.1, 5.5], "r²SCAN+rVV10": [1.9, 3.9, 5.3], "optB88-vdW": [0.0, 2.3, 3.9], "RPBE": [2.2, 4.1, 5.4], "range": [2.2, 1.8, 1.6], "range_without_RPBE": [2.2, 1.8, 1.6]}}, "from_the_gas": {"about": "Of an ideal gas that is trapped at every collision, and then either leaves or takes this step, on 15 sites a nm².", "collisions_per_site_and_s_at_10_Pa": [16000.0, 14000.0, 13000.0], "log10_chance_per_collision": {"rev-vdW-DF2": [0.0, 0.0, -0.1], "r²SCAN+rVV10": [0.0, 0.0, 0.0], "optB88-vdW": [0.0, -0.1, -0.5], "RPBE": [-6.0, -5.7, -5.5], "range": [6.0, 5.7, 5.5], "range_without_RPBE": [0.0, 0.1, 0.5]}}}, "in_rev-vdW-DF2": {"apart": {"C2H2*": "C to 2 Si (×2)", "CHC*": "C to 3 Si; C to 2 Si", "H*": "H to 1 Si"}, "along_the_path": {"before": {"eV_against_the_top_on_the_structures_mesh": -0.25, "parting_C3–H4_Å": 1.15, "bonded": "C to 2 Si (×2)"}, "top": {"eV_against_the_top_on_the_structures_mesh": 0.0, "parting_C3–H4_Å": 1.56, "bonded": "C to 2 Si (×2); H to 1 Ru"}, "after": {"eV_against_the_top_on_the_structures_mesh": -0.07, "parting_C3–H4_Å": 1.97, "bonded": "C to 2 Si (×2); H to 1 Ru"}}, "at_the_top": {"bonds_to_the_slab_Å": {"C1–Si(l)": [1.95, 1.97], "C3–Si(l)": [1.85, 1.85], "H4–Ru(s)": [1.85]}, "own_bonds_Å": {"C1–H2": 1.1, "C1–C3": 1.49}, "bader_charge_e": -2.75, "bader_charges_e": {"C1": -1.17, "H2": 0.05, "C3": -1.54, "H4": -0.09}, "work_function_eV": {"the_layer_alone": 4.31, "with_it": 4.18}, "wavenumbers_cm-1": "815i 362 450 497 601 686 786 904 1017 1047 1167 3009", "structure_Å": "C1 0.00 0.00 3.25; H2 0.30 0.12 4.30; C3 -1.19 0.73 2.72; H4 -0.89 0.08 1.34; Si(l) 1.46 0.20 1.96; Si(l) -0.07 -1.75 2.40; Si(l) -2.87 0.12 2.22; Si(l) -1.14 2.55 2.37; Ru(s) 0.00 -0.87 0.01"}}, "doubts": ["Some of these results are doubtful; see the notes after them."], "notes_on_the_results": {"doubts": ["C2H2* moves distant atoms of the slab or the layer by up to 1.26 Å, so its energy may include a change of the face itself.", "In rev-vdW-DF2 2 of 5 starts of C2H2* didn't stay as they were. The lowest of those moved an atom of the surface by 1.8 Å, 0.42 eV below the given state, which may be short-lived.", "In rev-vdW-DF2 1 of 6 starts of CHC* didn't stay as they were. The lowest of those moved an atom of the surface by 1.7 Å, 0.00 eV below the given state.", "H* moves distant atoms of the slab or the layer by up to 1.03 Å, so its energy may include a change of the face itself.", "The top moves distant atoms of the slab or the layer by up to 0.47 Å, so its energy may include a change of the face itself.", "In rev-vdW-DF2 the minimum just after the top is shallow, and lies about 1.01 eV above the products' own states. The way on from there wasn't followed, so the barrier may be too low."]}, "run_times": ["a search for a fragment's layers with the learned potential PET-MAD (84 atoms): 1,604 s on 16 vCPUs (AMD EPYC).", "anneals by molecular dynamics, and relaxations with a learned potential, and not DFT (78 atoms): 102 s on one shared H100.", "relaxations with a learned potential, and not DFT (78 atoms): 2 s on one shared H100.", "rev-vdW-DF2 relaxation of a slab in our DFT code, 5 runs (78 atoms): 47 to 91 s each on 16 vCPUs (AMD EPYC).", "rev-vdW-DF2 single point on a slab in our DFT code, with a search for lower electronic states, 3 runs (78 to 82 atoms): 16 to 351 s each on 16 vCPUs (AMD EPYC, Intel Xeon).", "a search for a fragment's poses with the learned potential PET-MAD (82 atoms): 431 s on 16 vCPUs (Intel Xeon).", "a search for a step's saddles with the learned potential PET-MAD, 2 runs (82 atoms): 644 to 801 s each on 16 vCPUs (AMD EPYC, Intel Xeon).", "rev-vdW-DF2 search for a saddle and its ends in our DFT code, with the learned potential PET-MAD choosing the steps (82 atoms): 627 s on 16 vCPUs (Intel Xeon).", "r²SCAN+rVV10 single point on a slab in our DFT code, with a search for lower electronic states, 2 runs (78 to 82 atoms): 140 to 210 s each on 16 vCPUs (AMD EPYC, Intel Xeon).", "optB88-vdW single point on a slab in our DFT code, with a search for lower electronic states, 2 runs (78 to 82 atoms): 36 to 57 s each on 16 vCPUs (AMD EPYC).", "RPBE single point on a slab in our DFT code, with a search for lower electronic states, 2 runs (78 to 82 atoms): 33 to 61 s each on 16 vCPUs (AMD EPYC, Intel Xeon).", "rev-vdW-DF2 force constants of an adsorbate by finite differences in our DFT code (82 atoms): 419 s on 16 vCPUs (AMD EPYC)."]}